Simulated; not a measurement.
{"series": "Capture at the levels of C_i in monoclinic HfO₂", "what_changes": "the charge", "about": "These values are gathered from the members' own records, and the series may have further members that aren't given here. A pair of members is compared in the methods that have both. The methods disagree on it if two put it in opposite orders, each by more than any stated margin, and it's otherwise too close to tell if one is within that margin. Signs are counted likewise. A percentage is null where the mean size is within the margin. Agreement between methods doesn't show that they're right.", "quantities": [{"quantity": "the level above the valence band, in eV", "methods_and_checks": ["DFT, in supercells of 120 to 224 sites, with the screened hybrid HSE06, r²SCAN with 1/ε∞ of exact exchange (DD-r²SCAN), the middle-range hybrid HISS and plain r²SCAN. Each has its own band edges and its own curves, along the line between the two charges' minima. A small v is a vacancy. HSE06's levels passed their lab check, missing 55 measured ones, mostly in Si, Ge and GaN, by 0.13 eV on average (10% of the gap), while HISS's and r²SCAN's failed it. HSE06's differences within a host missed by 0.14 eV, nearly their own mean size, its only three in oxides were about 0.4 eV too shallow, and no gate oxide or silicon nitride was checked."], "members": [{"member": "(+2/+1)", "HSE06": 3.57, "DD-r²SCAN": 3.93, "HISS": 4.13, "r²SCAN": 2.7}, {"member": "(+1/0)", "HSE06": 3.67, "DD-r²SCAN": 4.2, "HISS": 4.35, "r²SCAN": 2.88}, {"member": "(-1/-2)", "note": "-1 is never the stable charge. Its own record has further notes.", "HSE06": 3.39, "DD-r²SCAN": 3.9, "HISS": 4.04, "r²SCAN": 2.65}], "agreement": {"margin": 0.03, "all methods": {"on_each_member's_sign": {"agree": 3, "disagree": 0}, "on_each_pair's_order": {"disagree": 0}}, "DD-r²SCAN against HSE06": {"on_each_member's_sign": {"agree": 3, "disagree": 0}, "on_each_pair's_order": {"disagree": 0}, "mean_difference": 0.467, "mean_absolute_difference_as_percent_of_the_mean_size": 13.2, "mean_absolute_difference_in_changes_between_members_as_percent_of_their_mean_size": 60.7}, "HISS against HSE06": {"on_each_member's_sign": {"agree": 3, "disagree": 0}, "on_each_pair's_order": {"agree": 3, "disagree": 0}, "mean_difference": 0.63, "mean_absolute_difference_as_percent_of_the_mean_size": 17.8, "mean_absolute_difference_in_changes_between_members_as_percent_of_their_mean_size": 42.9}, "r²SCAN against HSE06": {"on_each_member's_sign": {"agree": 3, "disagree": 0}, "on_each_pair's_order": {"agree": 3, "disagree": 0}, "mean_difference": -0.8, "mean_absolute_difference_as_percent_of_the_mean_size": 22.6, "mean_absolute_difference_in_changes_between_members_as_percent_of_their_mean_size": 46.4}}}, {"quantity": "the mean of the two charges' relaxation energies, in eV", "methods_and_checks": ["DFT, in supercells of 120 to 224 sites, with the screened hybrid HSE06, r²SCAN with 1/ε∞ of exact exchange (DD-r²SCAN), the middle-range hybrid HISS and plain r²SCAN. Each has its own band edges and its own curves, along the line between the two charges' minima. A small v is a vacancy. These missed their lab check: 20 in HSE06, mostly in GaN, were too large by 0.17 eV on average (53% of their mean), as an offset and not a factor, though changes within a host were good to 28%."], "members": [{"member": "(+2/+1)", "HSE06": 1.52, "DD-r²SCAN": 1.58, "HISS": 1.63, "r²SCAN": 1.42}, {"member": "(+1/0)", "HSE06": 1.5, "DD-r²SCAN": 1.59, "HISS": 1.64, "r²SCAN": 1.45}, {"member": "(-1/-2)", "note": "-1 is never the stable charge. Its own record has further notes.", "HSE06": 1.15, "DD-r²SCAN": 1.19, "HISS": 1.23, "r²SCAN": 1.07}], "agreement": {"margin": 0.03, "all methods": {"on_each_member's_sign": {"agree": 3, "disagree": 0}, "on_each_pair's_order": {"disagree": 0}}, "DD-r²SCAN against HSE06": {"on_each_member's_sign": {"agree": 3, "disagree": 0}, "on_each_pair's_order": {"disagree": 0}, "mean_difference": 0.0633, "mean_absolute_difference_as_percent_of_the_mean_size": 4.6, "mean_absolute_difference_in_changes_between_members_as_percent_of_their_mean_size": 13.5}, "HISS against HSE06": {"on_each_member's_sign": {"agree": 3, "disagree": 0}, "on_each_pair's_order": {"disagree": 0}, "mean_absolute_difference_as_percent_of_the_mean_size": 7.9, "mean_absolute_difference_in_changes_between_members_as_percent_of_their_mean_size": 16.2}, "r²SCAN against HSE06": {"on_each_member's_sign": {"agree": 3, "disagree": 0}, "on_each_pair's_order": {"disagree": 0}, "mean_difference": -0.0767, "mean_absolute_difference_as_percent_of_the_mean_size": 5.5, "mean_absolute_difference_in_changes_between_members_as_percent_of_their_mean_size": 13.5}}}, {"quantity": "the classical barrier to capturing an electron, in eV, where the level is in the gap and the curves give one under 2.5", "methods_and_checks": ["DFT, in supercells of 120 to 224 sites, with the screened hybrid HSE06, r²SCAN with 1/ε∞ of exact exchange (DD-r²SCAN), the middle-range hybrid HISS and plain r²SCAN. Each has its own band edges and its own curves, along the line between the two charges' minima. A small v is a vacancy. These missed their lab check: half of 16 in HSE06 were 0.12 to 2.3 eV where the measured activation energy is under 0.09, so a high one doesn't show that the real capture is slow."], "members": [{"member": "(+2/+1)", "note": "DD-r²SCAN's, HISS's and r²SCAN's rest on an extended curve."}, {"member": "(+1/0)", "HSE06": 0.06, "HISS": 0.05, "r²SCAN": 0.02}, {"member": "(-1/-2)", "note": "-1 is never the stable charge. Its own record has further notes."}]}, {"quantity": "the classical barrier to capturing a hole, in eV, where the level is in the gap and the curves give one under 2.5", "methods_and_checks": ["DFT, in supercells of 120 to 224 sites, with the screened hybrid HSE06, r²SCAN with 1/ε∞ of exact exchange (DD-r²SCAN), the middle-range hybrid HISS and plain r²SCAN. Each has its own band edges and its own curves, along the line between the two charges' minima. A small v is a vacancy. These missed their lab check: half of 16 in HSE06 were 0.12 to 2.3 eV where the measured activation energy is under 0.09, so a high one doesn't show that the real capture is slow."], "members": [{"member": "(+2/+1)"}, {"member": "(+1/0)", "note": "HSE06's, DD-r²SCAN's and HISS's rest on an extended curve."}, {"member": "(-1/-2)", "note": "-1 is never the stable charge. Its own record has further notes. HSE06's, DD-r²SCAN's, HISS's and r²SCAN's rest on an extended curve."}]}]}